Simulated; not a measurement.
{"formula": "C6H2BrF3", "space_group": "Pc", "property": "refractive index and optical absorption", "method": {"name": "r²SCAN+rVV10 by independent particles, moved to HSE06's gap, without excitons, local fields, phonons or spin–orbit coupling", "program": "dft", "known_error": "In our tests on three crystals of molecules or rare-gas atoms the refractive index was 6 to 9% too high, partly because their relaxed cells are denser than the measured ones."}, "notes": ["Local fields, which are strong in a molecule or a molecular ion, would lower the index most along its bonds, and can halve the birefringence.", "The onsets rest on HSE06's gap, which is too narrow in such crystals, and leave out excitons, which lower a real edge and so take back much of that error, or reverse it. In our two tests, that gap lay 0.3 and 0.4 eV above the measured edge of absorption.", "Coordinates of k are in the reciprocal axes of the conventional cell.", "The remaining notes are on the crystal's structure and ground state.", "In a crystal of molecules, the gap in r²SCAN+rVV10 was typically 35 to 45% narrower than by G₀W₀ in our tests."], "caution": "Some of these results are doubtful; see the notes after them.", "structure": {"cell": {"a": 5.912, "b": 3.798, "c": 13.401, "beta": 97.59}, "sites": [["C", "2a", 0, 0.0709, 0], ["C", "2a", 0.0195, 0.1251, 0.8989], ["C", "2a", 0.1659, 0.176, 0.0767], ["C", "2a", 0.2162, 0.2921, 0.8767], ["C", "2a", 0.3574, 0.3391, 0.0491], ["C", "2a", 0.3881, 0.4013, 0.9501], ["H", "2a", 0.1452, 0.1298, 0.1545], ["H", "2a", 0.5383, 0.4679, 0.4302], ["Br", "2a", 0.796, 0.9675, 0.7963], ["F", "2a", 0.2409, 0.3493, 0.7801], ["F", "2a", 0.5215, 0.4425, 0.122], ["F", "2a", 0.8147, 0.0929, 0.5244]], "relaxed_in": "r²SCAN+rVV10", "starting_structure": "a measured one from the Crystallography Open Database"}, "values": {"refractive_index_at_long_wavelengths": 1.74, "electronic_permittivity": 3.03, "refractive_index_at_589_nm": 1.78, "refractive_index_at_589_nm_by_polarisation": {"along b": 1.6, "at 29° from a": 1.78, "at 37° from c": 1.94}, "birefringence_at_long_wavelengths": 0.31, "birefringence_at_589_nm": 0.341, "abbe_number": 26, "onset_of_direct_absorption_at_1_per_μm_eV": 5.29, "onset_above_band_gap_eV": 0.02, "onset_of_direct_absorption_at_10_per_μm_eV": 5.31, "direct_absorption_at_589_nm_per_μm": 0, "efficiency_of_an_ideal_solar_cell_0.5_μm_thick_by_direct_absorption_percent": 0.0}, "ground_state": {"method": "r²SCAN+rVV10", "program": "dft", "energy_above_hull_meV_per_atom": 290, "magnetic_order": "none"}, "notes_on_the_results": {"notes": ["Every transition is moved up by 0.81 eV, which makes the least direct gap 5.29 eV, as in HSE06. That is also its band gap, to within 0.02 eV.", "The transition across r²SCAN+rVV10's least direct gap, at a point near k = (0.44, 0, 0.1), is allowed: its Kane energy 2|p|²/m is 1.14 eV, as a mean over polarisations. Another strong transition lies only 0.07 eV higher, and isn't counted.", "Up to 12 eV, the mean ε₂, smoothed by 0.1 eV, has 5 peaks, of which the lowest in energy and the most prominent are 6.4 at 5.7 eV, 7.6 at 6.2 eV, 3.2 at 9.5 eV and 3.2 at 10.8 eV.", "The remaining notes are on the crystal's structure and ground state.", "Its volume ends 5% smaller than in the measured structure from which it began. The calculation leaves out thermal and zero-point expansion."]}, "run_times": {"this_property": ["HSE06 single point with band energies (24 atoms, 30 k-points, bands at 9 k-points): 22 s on 16 vCPUs (AMD EPYC).", "r²SCAN+rVV10 single point with independent-particle optics (24 atoms, 60 k-points, 30-point k-mesh for the optics, 121 bands, k·p interpolation between the k-points): 18 s on 16 vCPUs (AMD EPYC).", "r²SCAN+rVV10 single point with independent-particle optics (24 atoms, 60 k-points, 1 k-point for the optics, 40 empty bands): 16 s on 16 vCPUs (AMD EPYC).", "Together these used 15 vCPU-minutes."]}}